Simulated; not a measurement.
{"formula": "CuZrTiO5", "space_group": "P2_12_12_1", "property": "phonon spectrum", "method": {"name": "harmonic phonons by finite displacements in r²SCAN", "program": "The DFT code for the forces and phonopy 4.13 for the interpolation, with our own scripts for the force constants and sums", "known_error": "In our tests of r²SCAN on magnetic insulators, mostly with a U, the highest optical frequency at Γ, without any longitudinal shift, was typically 1% from the measured one and at worst 35% (17 crystals), and the entropy, which lacks the spins' part, up to 22% too low (4)."}, "notes": ["The force constants are from frozen waves at 8 distinct wavevectors, on a superlattice that is at least 7 Å across. One 10.5 Å across wasn't run, since it might have passed our limits on one calculation's memory, time or number of runs.", "The LO–TO splitting is from Born charges and ε∞ found by perturbation theory with PBEsol+U, on the crystal as relaxed in PBEsol+U, with a U of 7 eV on Cu, so the longitudinal modes and the highest frequency are less sure than the rest.", "The optical frequencies at Γ are without the shift of the longitudinal modes.", "On a superlattice under 10 Å across the displacements may be off by 5% or more, since it has few of the long waves on which they rest.", "The sums over the modes are given whether or not the crystal survives to each temperature, and leave out anharmonicity, thermal expansion and the spins' part.", "An instability between the calculated wavevectors could be missed, as could a weak one to a uniform strain.", "The Debye temperature is that of a Debye spectrum with the same mean frequency, and can lie far from the usual one, which rests on the sound waves.", "The dispersion's lines are in the reciprocal axes of the conventional cell, and run from Γ up to the wave that doubles the primitive cell. A point with * is interpolated, which is least sure for the lowest branches, and can make a real mode imaginary. At ζ = 0 the longitudinal modes have their shift for that direction. On a superlattice under 10 Å across, a low mode with * can be off by half or more, as one was in our test of HfVGe. Only the lowest and the highest modes are listed, and … stands for the rest.", "Wavevectors q are in the reciprocal axes of the conventional cell.", "The remaining notes are on the crystal's structure and ground state.", "r²SCAN can choose the wrong magnetic order, or give one to a crystal that really has none."], "caution": "The crystal's structure or ground state is in some doubt; see the notes after the results.", "structure": {"cell": {"a": 3.591, "b": 6.725, "c": 14.679}, "sites": [["Cu", "4a", 0.0011, 0.0911, 0.2544], ["Zr", "4a", 0.0859, 0.1691, 0.9037], ["Ti", "4a", 0.1048, 0.6509, 0.9249], ["O", "4a", 0.0803, 0.3363, 0.1899], ["O", "4a", 0.0904, 0.3835, 0.016], ["O", "4a", 0.1047, 0.8488, 0.0376], ["O", "4a", 0.1152, 0.447, 0.8401], ["O", "4a", 0.1188, 0.8714, 0.851]], "relaxed_in": "r²SCAN", "starting_structure": "a measured one from the Crystallography Open Database"}, "values": {"has_imaginary_modes": false, "highest_frequency_cm-1": 844, "optical_frequencies_at_gamma_cm-1": [50, 69, 84, 92, 109, 110, 117, 119, 120, 128, 133, 134, 137, 139, 150, 166, 166, 169, 178, 185, 188, 191, 193, 206, 207, 215, 221, 229, 232, 245, 246, 249, 253, 254, 263, 269, 280, 304, 306, 309, 318, 327, 327, 334, 344, 359, 359, 368, 373, 373, 378, 386, 390, 390, 393, 397, 400, 407, 418, 419, 422, 458, 461, 480, 487, 487, 488, 489, 499, 506, 517, 523, 525, 543, 548, 556, 575, 576, 589, 593, 598, 630, 631, 631, 640, 672, 676, 703, 703, 708, 751, 752, 754], "highest_longitudinal_frequency_at_gamma_cm-1": 791, "frequencies_at_zone_boundary_cm-1": {"q = (0, 0, 1/2)": [31, 31, 38, 38, 74, 74, 98, 98, 111, 111, 120, 120, 126, 126, 137, 137, 144, 144, 166, 166, 171, 171, 184, 184, 203, 203, 217, 217, 218, 218, 223, 223, 243, 243, 252, 252, 259, 259, 278, 278, 304, 304, 312, 312, 328, 328, 338, 338, 363, 363, 364, 364, 376, 376, 389, 389, 395, 395, 400, 400, 416, 416, 447, 447, 460, 460, 484, 484, 488, 488, 498, 498, 524, 524, 532, 532, 553, 553, 575, 575, 591, 591, 599, 599, 631, 631, 640, 640, 677, 677, 703, 703, 751, 751, 753, 753], "q = (0, 1/2, 0)": [74, 74, 85, 85, 99, 99, 109, 109, 116, 116, 125, 125, 130, 130, 147, 147, 154, 154, 161, 161, 172, 172, 194, 194, 200, 200, 209, 209, 215, 215, 237, 237, 249, 249, 264, 264, 277, 277, 282, 282, 294, 294, 303, 303, 335, 335, 349, 349, 354, 354, 363, 363, 368, 368, 379, 379, 393, 393, 412, 412, 420, 420, 431, 431, 461, 461, 483, 483, 485, 485, 499, 499, 509, 509, 533, 533, 548, 548, 566, 566, 586, 586, 587, 587, 607, 607, 677, 677, 702, 702, 711, 711, 747, 747, 765, 765], "q = (1/2, 1/2, 0)": [81, 81, 99, 99, 112, 112, 120, 120, 140, 140, 141, 141, 155, 155, 158, 158, 167, 167, 176, 176, 195, 195, 216, 216, 225, 225, 226, 226, 244, 244, 254, 254, 273, 273, 283, 283, 299, 299, 302, 302, 320, 320, 330, 330, 341, 341, 345, 345, 371, 371, 372, 372, 386, 386, 397, 397, 398, 398, 399, 399, 439, 439, 446, 446, 466, 466, 489, 489, 498, 498, 503, 503, 518, 518, 527, 527, 551, 551, 567, 567, 583, 583, 596, 596, 644, 644, 645, 645, 671, 671, 672, 672, 842, 842, 842, 842], "q = (0, 1/2, 1/2)": [83, 83, 85, 85, 93, 93, 108, 108, 117, 117, 123, 123, 131, 131, 138, 138, 159, 159, 169, 169, 171, 171, 192, 192, 205, 205, 206, 206, 217, 217, 228, 228, 252, 252, 262, 262, 280, 280, 286, 286, 296, 296, 298, 298, 335, 335, 348, 348, 353, 353, 363, 363, 367, 367, 377, 377, 400, 400, 409, 409, 423, 423, 430, 430, 468, 468, 474, 474, 484, 484, 505, 505, 514, 514, 520, 520, 557, 557, 561, 561, 585, 585, 587, 587, 608, 608, 685, 685, 701, 701, 702, 702, 749, 749, 765, 765], "q = (1/2, 0, 0)": [84, 84, 93, 93, 106, 106, 116, 116, 121, 121, 130, 130, 144, 144, 148, 148, 159, 159, 181, 181, 194, 194, 212, 212, 219, 219, 230, 230, 246, 246, 270, 270, 274, 274, 284, 284, 306, 306, 316, 316, 319, 319, 332, 332, 342, 342, 356, 356, 371, 371, 376, 376, 383, 383, 388, 388, 405, 405, 412, 412, 424, 424, 438, 438, 461, 461, 483, 483, 489, 489, 507, 507, 529, 529, 540, 540, 543, 543, 585, 585, 597, 597, 602, 602, 625, 625, 626, 626, 663, 663, 668, 668, 840, 840, 841, 841], "q = (1/2, 0, 1/2)": [87, 87, 89, 89, 109, 109, 111, 111, 126, 126, 132, 132, 142, 142, 144, 144, 157, 157, 187, 187, 199, 199, 202, 202, 223, 223, 230, 230, 251, 251, 255, 255, 283, 283, 288, 288, 307, 307, 308, 308, 324, 324, 329, 329, 342, 342, 358, 358, 372, 372, 375, 375, 388, 388, 391, 391, 393, 393, 409, 409, 433, 433, 435, 435, 468, 468, 480, 480, 491, 491, 499, 499, 535, 535, 538, 538, 542, 542, 585, 585, 599, 599, 600, 600, 625, 625, 626, 626, 663, 663, 668, 668, 840, 840, 841, 841], "q = (1/2, 1/2, 1/2)": [88, 88, 88, 88, 117, 117, 117, 117, 138, 138, 138, 138, 160, 160, 160, 160, 170, 170, 170, 170, 203, 203, 203, 203, 229, 229, 229, 229, 248, 248, 248, 248, 279, 279, 279, 279, 299, 299, 299, 299, 329, 329, 329, 329, 341, 341, 341, 341, 373, 373, 373, 373, 383, 383, 383, 383, 406, 406, 406, 406, 440, 440, 440, 440, 479, 479, 479, 479, 499, 499, 499, 499, 524, 524, 524, 524, 558, 558, 558, 558, 591, 591, 591, 591, 644, 644, 644, 644, 672, 672, 672, 672, 842, 842, 842, 842]}, "dispersion_cm-1": {"(ζ, 0, 0)": {"ζ = 0": [0, 0, 0, 50, 69, 83, 92, 110, 112, 117, 119, 120, 128, 134, 137, 139, 140, "…", 708, 751, 752, 752, 791], "ζ = 1/4*": [62, 70, 72, 77, 95, 100, 102, 115, 117, 119, 127, 134, 135, 142, 149, "…", 703, 788, 789, 814, 832], "ζ = 1/2": [84, 84, 93, 93, 106, 106, 116, 116, 121, 121, 130, 130, 144, 144, 148, 148, 159, 159, 181, 181, 194, 194, 212, 212, 219, 219, 230, 230, 246, 246, "…", 626, 626, 663, 663, 668, 668, 840, 840, 841, 841]}, "(0, ζ, 0)": {"ζ = 0": [0, 0, 0, 50, 69, 83, 92, 109, 110, 117, 119, 120, 128, 133, 134, 137, 139, "…", 708, 740, 752, 754, 765], "ζ = 1/4*": [30, 52, 76, 79, 93, 94, 105, 112, 113, 117, 120, 122, 126, 129, 134, "…", 722, 729, 759, 760, 761], "ζ = 1/2": [74, 74, 85, 85, 99, 99, 109, 109, 116, 116, 125, 125, 130, 130, 147, 147, 154, 154, 161, 161, 172, 172, 194, 194, 200, 200, 209, 209, 215, 215, "…", 677, 677, 702, 702, 711, 711, 747, 747, 765, 765]}, "(0, 0, ζ)": {"ζ = 0": [0, 0, 0, 50, 69, 84, 92, 109, 110, 117, 119, 120, 128, 133, 134, 137, 140, "…", 703, 703, 751, 752, 752, 754], "ζ = 1/4*": [16, 20, 34, 44, 61, 89, 99, 100, 106, 118, 119, 121, 127, 127, 135, "…", 703, 703, 751, 752, 753, 754], "ζ = 1/2": [31, 31, 38, 38, 74, 74, 98, 98, 111, 111, 120, 120, 126, 126, 137, 137, 144, 144, 166, 166, 171, 171, 184, 184, 203, 203, 217, 217, 218, 218, "…", 640, 640, 677, 677, 703, 703, 751, 751, 753, 753]}}, "density_of_states": {"bin_width_cm-1": 50, "percent_of_modes": [1, 5, 11, 8, 9, 8, 9, 10, 7, 7, 6, 7, 4, 4, 2, 2, 2]}, "mean_frequency_cm-1": 368, "mean_frequency_by_element_cm-1": {"Cu": 205, "Zr": 200, "Ti": 334, "O": 442}, "debye_temperature_of_the_mean_frequency_K": 707, "widest_gap_cm-1": 0, "zero_point_energy_meV_per_atom": 68.5, "vibrational_free_energy_meV_per_atom": {"50 K": 68, "100 K": 67, "200 K": 59, "298 K": 44, "600 K": -39, "1000 K": -204}, "vibrational_entropy_J_per_K_mol_atoms": {"50 K": 1.0, "100 K": 4.2, "200 K": 11.6, "298 K": 18.4, "600 K": 33.2, "1000 K": 45.4}, "isochoric_heat_capacity_J_per_K_mol_atoms": {"50 K": 2.4, "100 K": 7.1, "200 K": 14.7, "298 K": 18.8, "600 K": 23.0, "1000 K": 24.2}, "isochoric_specific_heat_at_298_K_J_per_g_K": 0.533, "mean_on_site_force_constant_N_per_m": {"Cu": 210, "Zr": 282, "Ti": 401, "O": 214}, "rms_displacement_along_one_axis_at_298_K_Å": {"Cu": 0.081, "Zr": 0.071, "Ti": 0.068, "O": 0.086}, "rms_displacement_along_one_axis_at_0_K_Å": {"Cu": 0.042, "Zr": 0.035, "Ti": 0.038, "O": 0.056}, "rms_displacement_by_axis_at_298_K_Å": {"Cu": {"a": 0.09, "b": 0.072, "c": 0.081}, "Zr": {"a": 0.068, "b": 0.071, "c": 0.075}, "Ti": {"a": 0.057, "b": 0.069, "c": 0.078}, "O": {"a": 0.087, "b": 0.085, "c": 0.087}}}, "ground_state": {"method": "r²SCAN", "program": "dft", "energy_above_hull_meV_per_atom": 28, "magnetic_order": "antiferromagnetic"}, "notes_on_the_results": {"notes": ["The zone's boundary is listed only where a wave doubles the cell. The softest mode there has 34% of its kinetic energy on Zr, 26% on O, 23% on Cu and 16% on Ti, and moves the atoms mostly along b.", "The spectrum has no gap wider than 6 cm⁻¹.", "The forces are those of its calculated antiferromagnetic order at 0 K.", "The remaining notes are on the crystal's structure and ground state.", "Without a U, the gap in r²SCAN of a compound with moments on an open d shell can be several times too narrow."]}, "run_times": {"this_property": ["r²SCAN single point, 217 runs (spin-polarised): from 59 s (32 atoms, 96 k-points) to 3.4 min (64 atoms, 48 k-points) on 16 vCPUs, summing to 7.8 h.", "PBEsol+U single point, 2 runs (32 atoms, 30 k-points, spin-polarised): 41 to 61 s each on 4 vCPUs (AMD EPYC).", "PBEsol+U single point (32 atoms, 112 k-points, spin-polarised): 51 s on 16 vCPUs (AMD EPYC).", "PBEsol+U search for the lowest filling of the orbitals (32 atoms, 8 k-points, spin-polarised, light settings): 45 s on 4 vCPUs (AMD EPYC).", "PBEsol+U relaxation (32 atoms, 30 k-points, spin-polarised, 6 steps): 39 s on 16 vCPUs (AMD EPYC).", "PBEsol+U single point with band energies, 3 runs (32 atoms, 112 k-points, spin-polarised): from 56 s (bands at 30 k-points) to 81 s (bands at 55 k-points) on 16 vCPUs (AMD EPYC), summing to 3.5 min.", "PBEsol+U DFPT permittivity and Born charges with their ground state (32 atoms, 40 k-points, further k-points of its own for the field's response, spin-polarised): 1.8 min on 16 vCPUs (AMD EPYC).", "phonopy, phonon spectrum and thermal properties from given force constants (32 atoms): 7 s on 4 vCPUs (AMD EPYC).", "phonopy, phonon density of states from given force constants (32 atoms): 3 s on 4 vCPUs (AMD EPYC).", "phonopy, phonon dispersion from given force constants (32 atoms): 2 s on 4 vCPUs (AMD EPYC).", "Together these used 126 vCPU-hours."]}}